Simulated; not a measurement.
{"formula": "Na3UI2Cl6", "space_group": "C2/m", "property": "relaxed structure and formation energy", "method": {"name": "r²SCAN+U (U = 1 eV on uranium)", "program": "dft", "known_error": "On oxides and halides of Ce and uranium in our tests, it missed measured formation enthalpies by 0.04 eV per atom on average."}, "notes": ["A learned potential took the relaxation's first steps, and DFT finished it. No distortion of lower symmetry was looked for, except any that an order of spins or orbitals brings, so the crystal may be unstable against one.", "The values with spin–orbit coupling rest on a further run, with no atom moved and the spins started along c. All the others leave it out.", "The hull is built from a list of measured and predicted phases of these elements, in the same method. Most of those were relaxed by a learned potential and then loosely by DFT, which in a few left the potential's cell as it was.", "The energies of the metals with a U, and of O₂, F₂ and Cl₂, each have a shift that is fitted to measured formation enthalpies.", "A label such as Na1 counts that element's sites, in the structure's order.", "The formation energy is relative to bcc Na, uranium's fitted energy, solid I₂ and Cl₂'s fitted energy.", "Our list of phases has no other structure of this formula, so none was compared.", "The moments on uranium are the spins alone, without the orbital moment, which opposes the spin and is usually as large or larger. The real moments on uranium, and their order, may be quite different, or they may vanish.", "Uranium has no stable isotope, so this crystal is radioactive.", "Its two gaps alone don't show whether spin–orbit coupling has inverted the bands.", "The formation energy isn't corrected for spin–orbit coupling.", "In our tests on UO₂, CeO₂ and CeF₃, the gap in r²SCAN+U was about 1 to 3 eV too narrow (against the measured gaps in Chen and Kaltsoyannis, J. Phys. Chem. C 126, 11426, 2022; Lukens et al., Chemical Science, 2023; and Itoh et al., Journal of Luminescence, 2009).", "With spin–orbit coupling a gap in r²SCAN+U is usually too narrow, unless the bands are inverted, so it needn't be nearer the real one than the gap without.", "r²SCAN+U can choose the wrong magnetic order, or give one to a crystal that really has none."], "caution": "Some of these results are doubtful; see the notes after them.", "structure": {"cell": {"a": 15.099, "b": 8.409, "c": 6.08, "beta": 88.89}, "sites": [["Na", "2a", 0, 0, 0], ["Na", "4f", 0.25, 0.25, 0.5], ["U", "2d", 0, 0.5, 0.5], ["I", "4i", 0.1806, 0, 0.1942], ["Cl", "4i", 0.3582, 0, 0.7317], ["Cl", "8j", 0.0688, 0.2843, 0.7365]], "relaxed_in": "r²SCAN+U (U = 1 eV on uranium)", "before_relaxation": {"source": "a calculated one from the Alexandria database", "space_group": "C2/m", "cell": {"a": 15.303, "b": 8.614, "c": 6.244, "beta": 90.54}, "sites": [["Na", "2a", 0, 0, 0], ["Na", "4f", 0.25, 0.25, 0.5], ["U", "2d", 0, 0.5, 0.5], ["I", "4i", 0.1788, 0, 0.2049], ["Cl", "4i", 0.3611, 0, 0.7213], ["Cl", "8j", 0.0681, 0.2895, 0.733]]}}, "values": {"formation_energy_eV_per_atom": -1.738, "energy_above_hull_meV_per_atom": 85, "band_gap_eV": 0.9, "gap_is_direct": false, "least_direct_gap_eV": 0.94, "density_g_per_cm3": 3.33, "volume_Å3_per_atom": 32.16, "magnetic_order": "ferromagnetic", "kind_of_order_is_decided_in_this_method": false, "net_moment_μB_per_formula_unit": 1.0, "band_gap_with_spin_orbit_eV": 0.58, "dimensions_of_bonding": 3, "is_polar": false, "nearest_neighbours_Å": {"U–Cl": 2.54, "Na–I": 2.99}, "neighbours": {"Na1": "2 I at 2.99 Å and 4 Cl at 3.05 Å [NaI₂Cl₄ octahedron, angles 77 to 103°]", "Na2": "2 I at 3.01 Å and 4 Cl (2 at 3.03 and 2 at 3.08 Å) [NaI₂Cl₄ octahedron, angles 71 to 109°]", "U": "6 Cl (2 at 2.54 and 4 at 2.55 Å) [UCl₆ octahedron]", "I": "3 Na (1 at 2.99 and 2 at 3.01 Å)", "Cl1": "1 U at 2.54 Å and 2 Na at 3.03 Å", "Cl2": "1 U at 2.55 Å and 2 Na at 3.05 and 3.08 Å"}, "lowest_mixture_of_other_formulas": [{"formula": "Na2UCl6", "space_group": "P-31m", "share_of_atoms": 0.75, "formation_energy_eV_per_atom": -2.101, "structure_is_by_analogy": true}, {"formula": "NaI", "space_group": "Fm-3m", "share_of_atoms": 0.167, "formation_energy_eV_per_atom": -1.484, "structure_is_from": "the Materials Project"}, {"formula": "I2", "share_of_atoms": 0.083}], "energy_above_that_mixture_meV_per_atom": 85}, "notes_on_the_results": {"notes": ["The lowest orders that were compared lie within 1 meV per magnetic atom of each other, so in this method the crystal would order only below about 10 K, if at all, unless other pairs of spins couple more strongly.", "Through its 2 I and 4 Cl, Na1 shares corners with 8 Na (Na–Cl/I–Na 118 to 125°) and 4 U. Through its 2 I and 4 Cl, Na2 shares edges with 2 Na and 2 U, and corners with 4 Na (Na–Cl/I–Na 118 to 125°). Through its 6 Cl, U shares edges with 4 Na, and corners with 4 Na.", "The magnetic order is undecided, since the lowest states are too close to rank with confidence.", "Occupations of the f shells' natural orbitals, out of 1 for each spin, with U = 1 eV on uranium: U, majority 1.00, 0.30, 0.26, 0.24, 0.07 × 3 and minority 0.17, 0.15 × 2, 0.07 × 2, 0.06, 0.00. These 5f orbitals are found without spin–orbit coupling, which would mix them, so the real states are combinations of them.", "The electrons with a U may settle in several states, and this is the lowest that a search found in this cell.", "The band gap runs from the top of the valence bands at Γ in the minority spin to the bottom of the conduction bands at the zone-boundary point k = (1, 0, 0) in the other. The least direct gap within one spin lies at the zone-boundary point k = (0.5, 0.5, 0). Here k is in the reciprocal axes of the conventional cell."]}, "run_times": {"relaxation_and_ground_state": ["The learned potential PET-OMat, first guess at the structure, which DFT may not use (12 atoms): 8 s on 4 vCPUs (AMD EPYC).", "r²SCAN+U single point, 8 runs (12 atoms): from 38 s (18 k-points, spin-polarised, light settings) to 94 s (48 k-points, light settings) on 4 vCPUs (Intel Xeon), summing to 9.2 min.", "r²SCAN+U single point, 10 runs (spin-polarised): from 16 s (12 atoms, 60 k-points, light settings) to 1.8 min (24 atoms, 60 k-points) on 16 vCPUs (Intel Xeon), summing to 6.8 min.", "r²SCAN+U search for the lowest filling of the orbitals, 2 runs (12 atoms, 9 k-points, spin-polarised, light settings): 27 to 76 s each on 4 vCPUs (Intel Xeon).", "r²SCAN+U relaxation, 2 runs (12 atoms, spin-polarised): 35 s (48 k-points, 2 steps) and 1.7 min (24 k-points, 7 steps) on 16 vCPUs (Intel Xeon).", "r²SCAN+U single point with band energies, 3 runs (12 atoms, spin-polarised): from 20 s (32 k-points, bands at 16 k-points) to 80 s (120 k-points, bands at 117 k-points) on 16 vCPUs (Intel Xeon), summing to 2.2 min.", "r²SCAN+U+SOC single point with band energies, 2 runs (12 atoms, 32 k-points): 2.2 min (bands at 16 k-points) and 3.9 min (with a search for the band edges over many further k-points) on 16 vCPUs.", "Together these used 5.4 vCPU-hours."]}}